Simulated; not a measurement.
{"formula": "Sr6Ag3N", "space_group": "P2_1/c", "property": "electric field gradients and quadrupole couplings", "method": {"name": "r²SCAN", "program": "dft", "known_error": "In our tests on 74 crystals, 83 quadrupole couplings of various elements lay typically 10% from the measured ones, and within 25% four times in five, though small ones can be far off."}, "notes": ["The gradients are for atoms at rest. Vzz is the tensor's principal value of largest size. A coupling is the size of eQVzz/h, for the isotope's tabulated quadrupole moment Q (Stone, IAEA, INDC(NDS)-0833, 2021). A site's number counts its element's sites in the structure's order."], "values": {"sites": {"Sr1": {"Vzz_1e21_V_per_m2": -9.19, "asymmetry": 0.18, "isotope": "87Sr", "quadrupole_coupling_size_MHz": 67.8, "highest_NQR_line_MHz": 11.3}, "Sr2": {"Vzz_1e21_V_per_m2": -9.47, "asymmetry": 0.21, "isotope": "87Sr", "quadrupole_coupling_size_MHz": 69.9, "highest_NQR_line_MHz": 11.6}, "Sr3": {"Vzz_1e21_V_per_m2": -9.78, "asymmetry": 0.26, "isotope": "87Sr", "quadrupole_coupling_size_MHz": 72.2, "highest_NQR_line_MHz": 12.0}, "Ag1": {"Vzz_1e21_V_per_m2": -1.22, "asymmetry": 0.15}, "Ag2": {"Vzz_1e21_V_per_m2": 3.09, "asymmetry": 0.68}, "N": {"Vzz_1e21_V_per_m2": 0.78, "asymmetry": 0.68, "Vzz_axis": "towards a neighbouring Sr", "isotope": "14N", "quadrupole_coupling_size_MHz": 0.386, "highest_NQR_line_MHz": 0.355}}}, "structure": {"cell": {"a": 7.442, "b": 8.181, "c": 12.878, "beta": 122.85}, "sites": [["Sr", "4e", 0.1533, 0.1641, 0.4463], ["Sr", "4e", 0.2887, 0.7139, 0.441], ["Sr", "4e", 0.3976, 0.0333, 0.2731], ["Ag", "2a", 0, 0, 0], ["Ag", "4e", 0.2021, 0.0981, 0.7452], ["N", "2d", 0.5, 0, 0.5]], "relaxed_in": "r²SCAN", "starting_structure": "a calculated one from the Alexandria database"}, "ground_state": {"method": "r²SCAN", "program": "dft", "energy_above_hull_meV_per_atom": 67, "magnetic_order": "none"}, "notes_on_the_results": {"notes": ["By Löwdin's projections, N's p orbital along the axis of Vzz holds 1.40 electrons, and the two across it 1.43 each on average. These counts move charge from anions to cations, so they compare only between sites with like neighbours, and to about 0.03 electron. In our tests an imbalance of under 0.2 electron followed the gradient poorly.", "At Sr1, Sr2, Sr3, Ag1 and Ag2, a coarser mesh of k-points may change the gradient by up to a quarter, or by 0.04 × 10²¹ V/m² where it is small."]}, "run_times": {"this_property": ["r²SCAN single point with electric field gradients, 2 runs (20 atoms): 35 s (140 k-points) and 74 s (280 k-points) on 16 vCPUs (Intel Xeon).", "r²SCAN single point (20 atoms, 140 k-points): 25 s on 16 vCPUs (AMD EPYC).", "Together these used 36 vCPU-minutes."]}}